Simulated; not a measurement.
{"formula": "PbMn(SO4)2", "space_group": "P4_32_12", "property": "refractive index and optical absorption", "method": {"name": "r²SCAN+U by independent particles, moved to HSE06's gap, without excitons, local fields, phonons or spin–orbit coupling", "program": "dft", "known_error": "We have no test on magnets, and in our tests on 54 other crystals with direct gaps over 1.2 eV, it missed the refractive index measured below the gap by 3% on average."}, "notes": ["In a magnet one shift for all transitions is crude, and those within an ion's own shell, which colour many such crystals, are missing. If p, d or f levels of Pb form a band edge, spin–orbit coupling mixes them, which can brighten a weak or forbidden transition, though not one that parity forbids, and can shrink the spread between polarisations.", "Spin–orbit coupling, which is left out, narrows the band gap by an estimated 0.73 eV, and may move the onsets by as much.", "The onsets share the error of HSE06's gap. In our tests on 44 magnetic insulators of 3d metals, HSE06 missed the measured gap, mostly an edge of absorption, by 0.7 eV on average, and was usually too wide.", "The remaining notes are on the crystal's structure and ground state.", "In our tests on oxides of divalent Mn or Ni, the gap in r²SCAN with a U was mostly too narrow, by up to 1.8 eV.", "With spin–orbit coupling a gap in r²SCAN+U is usually too narrow, so it needn't be nearer the real one than the gap without.", "r²SCAN+U can choose the wrong magnetic order, or give one to a crystal that really has none."], "caution": "The crystal's structure or ground state is in some doubt; see the notes after the results.", "structure": {"cell": {"a": 6.774, "c": 13.818}, "sites": [["Pb", "4a", 0.2492, 0.2492, 0], ["Mn", "4a", 0.6659, 0.6659, 0], ["S", "8b", 0.1744, 0.7543, 0.0073], ["O", "8b", 0.0099, 0.3599, 0.4953], ["O", "8b", 0.1107, 0.1597, 0.2644], ["O", "8b", 0.115, 0.7905, 0.5767], ["O", "8b", 0.1212, 0.8295, 0.4049]], "relaxed_in": "r²SCAN+U (U = 1.7 eV on Mn)", "starting_structure": "a measured one from the Crystallography Open Database"}, "values": {"refractive_index_at_long_wavelengths": 1.76, "electronic_permittivity": 3.09, "refractive_index_at_589_nm": 1.78, "birefringence_at_long_wavelengths": 0.004, "birefringence_at_589_nm": 0.004, "abbe_number": 50, "onset_of_direct_absorption_at_1_per_μm_eV": 5.69, "onset_above_band_gap_eV": 0.04, "onset_of_direct_absorption_at_10_per_μm_eV": 6.53, "direct_absorption_at_589_nm_per_μm": 0, "efficiency_of_an_ideal_solar_cell_0.5_μm_thick_by_direct_absorption_percent": 0.0}, "ground_state": {"method": "r²SCAN+U", "program": "dft", "energy_above_hull_meV_per_atom": 0, "magnetic_order": "antiferromagnetic"}, "notes_on_the_results": {"notes": ["Every transition is moved up by 0.97 eV, which makes the least direct gap 5.65 eV, as in HSE06. That is also its band gap.", "The transition across r²SCAN+U's least direct gap is weak: its Kane energy 2|p|²/m is 0.04 eV, as a mean over polarisations (0.06 across c and 0.00 along c). That is summed over the 2 transitions within about 0.03 eV of the lowest. The first transition at that point whose mean Kane energy is 1 eV or more lies 0.74 eV higher.", "Some polarisation reaches 1 per μm at 5.67 eV, and at 5.81 eV all of them do, a spread of 0.14 eV. By axis, it is first reached at 5.78 eV across c and 5.67 eV along c.", "Up to 13 eV, the mean ε₂, smoothed by 0.1 eV, has peaks of 2.7 at 7.5 eV, 3.3 at 8.8 eV and 3.0 at 11.7 eV.", "The remaining notes are on the crystal's structure and ground state.", "The ground state's band edges weren't searched for again with spin–orbit coupling, so its gap with that may be too wide."]}, "run_times": {"this_property": ["HSE06 single point with band energies (96 atoms, 4 k-points, bands at 3 k-points, spin-polarised): 2.5 min on 32 vCPUs (AMD EPYC).", "r²SCAN+U single point with independent-particle optics (96 atoms, 32 k-points, 671 bands, k·p interpolation between the k-points, spin-polarised): 9.5 min on 16 vCPUs (AMD EPYC).", "r²SCAN+U single point with independent-particle optics (96 atoms, 32 k-points, 1 k-point for the optics, 214 empty bands, spin-polarised): 7.9 min on 16 vCPUs (AMD EPYC).", "Together these used 5.9 vCPU-hours."]}}